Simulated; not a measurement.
{"formula": "MgCdSn2As4", "space_group": "I-4", "property": "point defect", "of": {"defect": "Cd vacancy"}, "method": {"name": "HSE06 supercell at one k-point, with the atoms held where r²SCAN+rVV10 left them after a search in PBEsol, and corrected for its size", "program": "VASP 6.6.1, with our DFT code for the band gap and the permittivities, our DFT code for the step to the valence-band top, and pydefect 0.10.1 for the correction", "known_error": "This sort of defect wasn't checked systematically, but donors' levels deeper than 0.1 eV were 0.3 eV from measured ones on average, and anion vacancies' 0.5 eV. Any check of this hybrid's levels against measurement, here or in the notes, used r²SCAN's step from the supercell's highest filled level to the valence-band top. None was repeated with the hybrid's own step, which is used here. That step is calculated in our DFT code, and is taken to be the same in VASP."}, "notes": ["Charges from +2 to −2 were calculated, in a supercell of 48 atoms whose images lie 11.3 Å apart. There, at one mean-value k-point, away from Γ, VASP relaxed 17 defect structures with PBEsol, and then, with r²SCAN+rVV10, the best at each charge that the defect held. A relaxation stops, often at its first step in the second functional, once it is predicted to gain under 4 meV more in the first or 8 meV in the second, and that gain is counted. One that runs out of steps may have up to 50 meV left. The size correction (after Kumagai and Oba) uses a static permittivity of 13.8 to 14.3 by axis."], "caution": "Some of these results are doubtful; see the notes after them.", "structure": {"cell": {"a": 6.094, "c": 11.909}, "sites": [["Mg", "2a", 0, 0, 0], ["Cd", "2c", 0, 0.5, 0.25], ["Sn", "2b", 0, 0, 0.5], ["Sn", "2d", 0, 0.5, 0.75], ["As", "8g", 0.2469, 0.2521, 0.8765]], "relaxed_in": "r²SCAN+rVV10", "starting_structure": "a calculated one from the Open Quantum Materials Database"}, "values": {"host_band_gap_eV": 0.84, "stable_charges": [2, 1, 0, -2], "further_charges_may_be_stable": true, "transition_levels": [{"charges": "+2/+1", "above_valence_band_eV": 0.27, "below_conduction_band_eV": 0.57}, {"charges": "+1/0", "above_valence_band_eV": 0.32, "below_conduction_band_eV": 0.52}, {"charges": "0/-2", "above_valence_band_eV": 0.35, "below_conduction_band_eV": 0.5}]}, "ground_state": {"method": "r²SCAN+rVV10", "program": "our DFT code", "energy_above_hull_meV_per_atom": 0, "magnetic_order": "none"}, "notes_on_the_results": {"notes": ["VASP then ran HSE06 on four of the defect's structures and on the perfect cell, with the atoms held. Those are the states that were stable in r²SCAN or might become so, and the hybrid hasn't tested any other charge. The valence-band top is the perfect cell's highest level, moved by HSE06's own step from its k-point to the true top, and the gap of 0.8 eV is HSE06's by our DFT code. These values leave out spin–orbit coupling, which narrows the ground state's gap by 0.08 eV. The step from the perfect cell's highest filled level to the valence-band top is 0.24 eV, by two HSE06 runs in our DFT code on r²SCAN+rVV10's structures: the perfect supercell at its one k-point, and the crystal's own cell on a k-mesh. Having only one k-point shifts that level, usually downwards through the exact exchange, and counting the step from it cancels that error.", "As the Fermi level rises through the gap, the defect's charge goes from +2 to +1, then 0, then −2. (+2/+1) lies 0.27 eV above the valence-band top and 0.57 eV below the conduction-band bottom. (+1/0) lies 0.32 eV above the valence-band top and 0.52 eV below the conduction-band bottom. (0/−2) lies 0.35 eV above the valence-band top and 0.50 eV below the conduction-band bottom. It takes more than one electron at once (negative U), and there the charge −1 lies 0.26 eV higher by a hydrogen-like estimate.", "Counting from the valence-band top, the study from r²SCAN+rVV10's energies, in the same gap, has (0/−2) at 0.29 eV.", "At a charge of −2, its 4 nearest As (at first 2.65 Å away) move about 0.4 Å inwards. At a charge of 0, one As atom nearby moves 2.5 Å, into the empty site, and then has 3 As at 2.51 to 2.56 Å. At a charge of +1, with one unpaired electron and 63% of the atoms' spin on two Sn and two As, one As atom nearby moves 2.6 Å, into the empty site, and then has 3 As at 2.50 to 2.55 Å. At a charge of +2, one As atom nearby moves 2.6 Å, into the empty site, and then has 3 As at 2.50 to 2.54 Å.", "At a charge of 0 or above, the vacancy's holes can bond the anions around it in many ways. So further starting structures brought those anions together, or moved one towards the empty site. The most promising new structures, if any, were also relaxed in r²SCAN+rVV10, and count where it finds them clearly lower. A still lower one isn't ruled out. That near the valence-band top, and at so high a charge, (+2/+1) may not lie in the gap at all, given the error of the correction for the cell's size.", "At a charge of 0, +1 and +2 it has in effect become As on Cd's site beside a vacancy of As. No barrier to that change was calculated, so a plain vacancy may persist, with other levels. Only the nearest neighbours are listed, so longer bonds may be left out.", "The study in r²SCAN has these doubts, which the hybrid hasn't tested. With the Fermi level at the valence-band top, Mg on Cd's site and a distant vacancy of Mg together cost 0.5 eV less, so there this vacancy may turn into such a pair.", "The charge +1 is stable by only 0.02 eV, which is within this method's error, so it may not be stable at all.", "The remaining notes are on the crystal's structure and ground state.", "At its size, the gap in r²SCAN+rVV10 is typically 20 to 40% too narrow, by our tests, and can be under half the real one."]}, "run_times": {"this_property": ["Our DFT code, r²SCAN single point, 2 runs (8 atoms): 11 s (4×4×4 k-mesh) and 19 s (200 k-points) on 4 vCPUs (AMD EPYC).", "Our DFT code, r²SCAN single point with band energies, 3 runs (8 atoms, 5×5×5 k-mesh): from 12 s (bands at 3 k-points) to 30 s (bands at 97 k-points) on 4 vCPUs (AMD EPYC), summing to 56 s.", "Our DFT code, HSE06 single point (8 atoms, 75 k-points): 43 s on 16 vCPUs (AMD EPYC).", "Our DFT code, r²SCAN DFPT Γ-point phonons, permittivity and Born charges with their ground state (8 atoms, 200 k-points, further k-points of its own for the field's response): 2.8 min on 16 vCPUs (AMD EPYC).", "pydefect, finite-size charge corrections, 16 runs: 2 to 3 s each on 4 vCPUs, summing to 36 s.", "Our DFT code, HSE06 single point of the perfect supercell for the step to the valence-band top (48 atoms, 1 k-point): 24 s on 16 vCPUs (Intel Xeon).", "Our DFT code, HSE06 single point with band edges for the step to the valence-band top (8 atoms, 125 k-points): 23 s on 16 vCPUs (Intel Xeon).", "Its runs, timed or not, include those on the perfect crystal, and the semilocal search for the defect's structures."]}}